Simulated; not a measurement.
{"material": "amorphous SiO₂/largely crystalline HfO₂ with an oxide layer of 75% P and 25% Sr", "family": "dipole layers between amorphous silica and largely crystalline hafnia", "design": {"dopant": "Sr", "codopant": "P", "share": 75}, "added_cations_1e14_per_cm2": {"P": 5.44, "Sr": 1.81}, "method": "Learned potentials made this structure. NEP89 quenched the two films, and PET-MAD relaxed them, and then, with every mass set to 25 u, melted the middle of the stack at 5000 K, held it at 3200 K for 4.5 ps, cooled it to 1400 K in 9 ps and then to 100 K, and relaxed it. r²SCAN at 500 eV (PAW, Γ point, dipole correction) then relaxed it for up to 12 steps, towards 0.12 eV/Å. Atoms tagged 0 stayed where the potentials put them, and those tagged 2 moved as one body. The undoped stacks' and crystalline oxides' values were calculated beforehand in the DFT code, with the same PAW files. A threshold shift is the vacuum step of a blank, which is the same stack with a layer of HfO₂, less this stack's. In trials with P alone, no chain of bonds joined the silica to the hafnia in 3 of 16 cells. The shift of such a cell is that of two separate faces with the oxide between them, and not of a bonded gate stack.", "check_against_measurements": "This method missed its check: for six elements, differences between mean shifts were 0.32 V off, where 0.25 was allowed and predicting no change gives 0.44. That supports a large change's direction, and not its size. The other quantities are unchecked. No measured shift was compared for P. Measured with Sr alone, in other stacks: the most negative of five caps of unknown dose (Kirsch et al., Applied Physics Letters, 2008), whose shifts were 0.25 to 0.6 V in size (Sivasubramani et al., VLSI Symposium 2007).", "limits": "There is no silicon channel, gate metal or fixed charge, and the layer was put at the interface by hand. The potentials have no explicit long-range electrostatics. PET-MAD's energies favour large dipoles more than r²SCAN's do, so it probably exaggerates differences between layers. The slab's free faces can set its gap. The melt's height is fixed by an assumed volume for each oxide, which the added thickness mostly repeats.", "note": "This is one small glass. Its step scatters from glass to glass by 0.6 to 1.2 V, depending on the layer, so only the mean of many is a prediction. A state's shares are as the DFT code divides it among the atoms, and another division would give other shares.", "zero_of_the_shifts": "The blank only adds HfO₂ to HfO₂, which should shift nothing, yet its vacuum step lies 0.26 ± 0.05 V from that of the stack with no layer, for an unknown cause. So the zero of these shifts is unsure by about that much, and those from the blank were mostly more negative than the measured ones.", "threshold_shift_of_all_cells_V": {"mean": -0.526, "standard_error": 0.096, "cells": 126, "mean_from_the_stack_with_no_layer": -0.262}, "r2SCAN": {"vacuum_step_hafnia_less_silica_eV": -1.912, "slab_gap_eV": 3.193, "highest_filled_state_shares": {"O": 0.95, "Si": 0.0, "Hf": 0.0, "P": 0.05, "Sr": 0.0}, "lowest_empty_state_shares": {"O": 0.42, "Si": 0.0, "Hf": 0.58, "P": 0.0, "Sr": 0.0}, "threshold_shift_V": 0.944, "largest_force_left_eV_per_angstrom": 0.081, "dopants": {"P": {"effective_coordination_number": 3.86, "oxygen_bond_angstrom": 1.539, "share_of_its_oxygens_on_Si": 0.0, "share_of_its_oxygens_on_Hf": 0.59}, "Sr": {"effective_coordination_number": 4.27, "oxygen_bond_angstrom": 2.493, "share_of_its_oxygens_on_Si": 0.1, "share_of_its_oxygens_on_Hf": 0.4}}, "Si_O_Si_bridges": 48, "oxygens_on_one_Si": 0, "O_O_bonds": 0}, "structure_from_the_learned_potentials": {"cell_angstrom": [10.5, 10.5, 30.0], "elements": "O O O Si O O Si O O Si Si Si O O Si Si O Si O Si O Si Si Si O O Si O Si O O O Si Si O O Si O O Si O O Si O O O O O O O O O O Si O Si Si O O Si O O O O O O O O Si O O O O Hf Hf O O O O O O O O Hf Hf O O Hf O O O Hf O O O O Hf Hf O O O O Hf O Hf O O O Hf O Hf Hf O O O O O Hf Hf Hf O O O Hf Hf O O Hf O Hf O O O Hf O Hf O O O O Hf O Hf O O P O O O O P P O O P O Sr O O O Sr O O O O P O O P", "tags": "0110111100111100010000100000110111010111101111010000110011100111100010102121122122212112121111111122221112222122121112211221221112222211211222111111111111111111111111111", "positions_angstrom": [[9.99, 1.163, 5.293], [6.53, 1.444, 10.527], [4.124, 8.629, 12.776], [6.334, 0.602, 7.083], [10.058, 8.255, 9.264], [7.801, 5.32, 12.393], [8.267, 3.862, 11.779], [0.425, 9.293, 11.362], [8.33, 4.993, 7.786], [7.31, 4.896, 9.05], [0.044, 1.686, 9.182], [4.162, 8.532, 9.681], [8.272, 9.776, 10.628], [0.74, 2.694, 10.216], [10.016, 8.405, 7.674], [2.273, 7.023, 6.903], [2.165, 5.665, 6.005], [7.526, 6.651, 11.463], [5.89, 4.426, 8.369], [10.462, 2.546, 6.082], [2.137, 4.033, 8.074], [7.879, 7.685, 5.86], [3.671, 4.386, 11.758], [8.198, 4.75, 6.169], [9.816, 9.944, 7.173], [5.176, 10.099, 6.531], [4.969, 8.501, 6.753], [7.59, 0.715, 6.065], [5.948, 2.055, 11.916], [8.894, 7.517, 11.57], [8.616, 7.689, 7.297], [4.845, 3.263, 11.891], [0.805, 3.924, 11.242], [9.535, 8.751, 10.716], [2.608, 6.528, 8.428], [7.901, 3.886, 10.184], [9.007, 10.452, 5.848], [1.34, 10.098, 14.529], [3.576, 4.689, 10.164], [7.677, 0.553, 9.818], [2.708, 0.099, 11.627], [3.49, 7.952, 6.309], [4.659, 7.215, 12.135], [2.566, 4.915, 15.579], [8.993, 1.452, 9.564], [5.147, 0.799, 12.595], [8.546, 9.016, 5.096], [9.874, 3.908, 12.011], [6.987, 0.029, 8.448], [0.841, 7.789, 6.952], [8.214, 6.169, 5.326], [1.482, 3.083, 5.722], [4.247, 7.201, 10.576], [4.235, 10.092, 11.994], [6.249, 7.796, 6.015], [5.566, 3.624, 6.97], [2.334, 5.15, 9.242], [6.287, 7.329, 12.232], [0.978, 0.382, 9.389], [2.477, 4.132, 6.49], [10.492, 2.224, 7.665], [7.333, 2.747, 12.528], [4.901, 9.706, 10.537], [2.594, 8.975, 9.586], [4.121, 5.737, 12.608], [5.664, 2.043, 7.283], [4.088, 3.887, 6.342], [4.992, 8.235, 8.342], [1.677, 9.958, 10.528], [6.736, 4.058, 5.922], [1.036, 5.223, 10.24], [9.41, 3.754, 5.739], [3.636, 0.409, 22.89], [8.8, 0.325, 20.633], [2.224, 5.666, 23.375], [5.073, 8.644, 20.985], [2.275, 8.833, 21.236], [8.844, 2.167, 24.855], [8.846, 9.163, 24.856], [0.907, 5.63, 17.323], [1.108, 0.416, 23.09], [6.36, 3.918, 23.09], [0.787, 9.167, 24.902], [2.987, 2.593, 19.88], [10.14, 0.416, 24.482], [1.445, 2.673, 21.113], [2.11, 6.023, 21.255], [2.225, 9.166, 23.375], [6.881, 9.941, 17.07], [8.845, 5.668, 24.857], [1.465, 10.164, 17.679], [5.906, 4.099, 20.485], [8.474, 2.246, 21.222], [8.898, 7.248, 19.857], [7.391, 5.502, 21.296], [10.431, 0.882, 19.393], [0.907, 9.012, 16.156], [0.405, 1.618, 17.442], [8.888, 7.41, 22.897], [3.594, 9.164, 24.848], [8.888, 0.411, 22.899], [0.786, 2.167, 24.903], [0.149, 7.343, 21.13], [2.057, 2.538, 18.173], [3.569, 7.21, 20.666], [6.36, 0.418, 23.089], [3.635, 3.913, 22.892], [1.107, 3.916, 23.087], [4.888, 7.416, 24.477], [4.292, 3.977, 19.298], [7.476, 9.167, 23.383], [2.223, 2.167, 23.374], [7.518, 9.306, 21.248], [6.034, 2.166, 24.903], [5.144, 5.986, 20.76], [0.882, 7.8, 19.232], [6.356, 7.388, 18.657], [4.887, 0.415, 24.475], [10.14, 3.915, 24.481], [1.304, 9.844, 19.706], [3.004, 0.552, 20.097], [1.11, 7.415, 23.089], [6.361, 7.418, 23.092], [9.926, 6.703, 18.154], [4.888, 3.916, 24.476], [6.035, 5.666, 24.904], [10.185, 5.513, 21.511], [6.884, 7.374, 20.587], [9.152, 2.788, 17.44], [7.475, 2.167, 23.382], [3.593, 2.164, 24.845], [3.595, 5.667, 24.847], [0.788, 5.665, 24.901], [10.14, 7.415, 24.481], [7.702, 0.702, 18.964], [10.091, 3.636, 21.192], [3.637, 7.412, 22.89], [5.117, 2.173, 20.945], [10.268, 9.433, 21.012], [8.885, 3.914, 22.899], [7.475, 5.667, 23.384], [6.034, 9.168, 24.903], [4.793, 0.126, 20.913], [7.257, 3.799, 18.946], [1.962, 7.367, 15.869], [8.608, 3.98, 18.23], [2.157, 3.884, 12.178], [8.544, 5.264, 17.361], [9.708, 4.299, 19.29], [4.966, 8.354, 16.795], [6.063, 9.16, 15.892], [6.442, 0.583, 18.073], [5.38, 10.466, 19.016], [5.921, 1.81, 17.41], [5.091, 7.125, 17.773], [9.777, 7.975, 16.711], [4.158, 3.652, 16.774], [0.244, 5.822, 14.902], [10.054, 0.331, 15.958], [3.823, 7.275, 18.648], [8.417, 6.278, 14.945], [10.28, 1.389, 13.523], [1.275, 1.93, 15.589], [7.174, 6.279, 9.915], [5.336, 10.115, 15.06], [0.464, 0.901, 14.716], [7.026, 8.139, 15.362], [5.216, 5.827, 17.052], [1.437, 5.859, 15.844]]}, "structure_after_r2SCAN": {"cell_angstrom": [10.5, 10.5, 30.0], "elements": "O O O Si O O Si O O Si Si Si O O Si Si O Si O Si O Si Si Si O O Si O Si O O O Si Si O O Si O O Si O O Si O O O O O O O O O O Si O Si Si O O Si O O O O O O O O Si O O O O Hf Hf O O O O O O O O Hf Hf O O Hf O O O Hf O O O O Hf Hf O O O O Hf O Hf O O O Hf O Hf Hf O O O O O Hf Hf Hf O O O Hf Hf O O Hf O Hf O O O Hf O Hf O O O O Hf O Hf O O P O O O O P P O O P O Sr O O O Sr O O O O P O O P", "tags": "0110111100111100010000100000110111010111101111010000110011100111100010102121122122212112121111111122221112222122121112211221221112222211211222111111111111111111111111111", "positions_angstrom": [[9.99, 1.163, 5.293], [6.542, 1.419, 10.54], [4.132, 8.647, 12.761], [6.334, 0.602, 7.083], [10.062, 8.24, 9.261], [7.822, 5.309, 12.377], [8.271, 3.853, 11.758], [0.454, 9.263, 11.348], [8.33, 4.993, 7.786], [7.31, 4.896, 9.05], [0.029, 1.683, 9.177], [4.163, 8.545, 9.673], [8.286, 9.751, 10.622], [0.693, 2.699, 10.222], [10.016, 8.405, 7.674], [2.273, 7.023, 6.903], [2.165, 5.665, 6.005], [7.531, 6.654, 11.473], [5.89, 4.426, 8.369], [10.462, 2.546, 6.082], [2.137, 4.033, 8.074], [7.879, 7.685, 5.86], [3.684, 4.39, 11.756], [8.198, 4.75, 6.169], [9.816, 9.944, 7.173], [5.176, 10.099, 6.531], [4.969, 8.501, 6.753], [7.59, 0.715, 6.065], [5.951, 2.052, 11.907], [8.927, 7.488, 11.572], [8.616, 7.689, 7.297], [4.88, 3.283, 11.877], [0.819, 3.914, 11.248], [9.553, 8.733, 10.715], [2.608, 6.528, 8.428], [7.917, 3.871, 10.17], [9.007, 10.452, 5.848], [1.84, 9.799, 14.109], [3.582, 4.689, 10.161], [7.682, 0.528, 9.818], [2.73, 0.127, 11.574], [3.49, 7.952, 6.309], [4.661, 7.226, 12.121], [3.49, 4.623, 15.229], [8.982, 1.442, 9.554], [5.122, 0.824, 12.606], [8.546, 9.016, 5.096], [9.885, 3.923, 12.057], [6.987, 0.029, 8.448], [0.841, 7.789, 6.952], [8.214, 6.169, 5.326], [1.482, 3.083, 5.722], [4.226, 7.218, 10.569], [4.239, 10.103, 11.974], [6.249, 7.796, 6.015], [5.566, 3.624, 6.97], [2.338, 5.149, 9.241], [6.282, 7.335, 12.198], [0.968, 0.388, 9.384], [2.477, 4.132, 6.49], [10.492, 2.224, 7.665], [7.349, 2.736, 12.525], [4.917, 9.712, 10.528], [2.602, 8.995, 9.555], [4.115, 5.752, 12.584], [5.664, 2.043, 7.283], [4.088, 3.887, 6.342], [4.992, 8.235, 8.342], [1.684, 9.964, 10.508], [6.736, 4.058, 5.922], [1.041, 5.217, 10.25], [9.41, 3.754, 5.739], [4.617, 0.066, 22.523], [9.746, -0.012, 20.266], [3.204, 5.323, 23.008], [6.014, 8.31, 20.61], [3.213, 8.482, 20.863], [9.825, 1.824, 24.488], [9.827, 8.82, 24.489], [1.848, 5.312, 16.986], [2.089, 0.073, 22.723], [7.34, 3.574, 22.723], [1.767, 8.824, 24.535], [3.932, 2.249, 19.464], [11.121, 0.072, 24.115], [2.4, 2.38, 20.699], [3.093, 5.685, 20.901], [3.205, 8.822, 23.008], [7.823, 9.632, 16.667], [9.826, 5.324, 24.49], [2.349, 9.833, 17.297], [6.842, 3.758, 20.146], [9.404, 1.907, 20.864], [9.847, 6.91, 19.526], [8.354, 5.149, 20.93], [11.371, 0.56, 19.058], [1.723, 8.703, 15.778], [1.293, 1.299, 17.106], [9.868, 7.067, 22.531], [4.575, 8.82, 24.481], [9.869, 0.068, 22.532], [1.767, 1.824, 24.536], [1.118, 7.012, 20.778], [3.01, 2.178, 17.76], [4.53, 6.869, 20.272], [7.341, 0.075, 22.723], [4.616, 3.57, 22.525], [2.088, 3.573, 22.72], [5.868, 7.073, 24.11], [5.236, 3.655, 18.942], [8.457, 8.824, 23.016], [3.203, 1.824, 23.008], [8.471, 8.966, 20.884], [7.015, 1.823, 24.536], [6.092, 5.648, 20.422], [1.822, 7.455, 18.872], [7.31, 7.053, 18.298], [5.868, 0.072, 24.108], [11.121, 3.572, 24.114], [2.238, 9.5, 19.33], [3.935, 0.21, 19.726], [2.09, 7.072, 22.722], [7.342, 7.074, 22.725], [10.848, 6.352, 17.811], [5.868, 3.572, 24.109], [7.015, 5.322, 24.537], [11.166, 5.176, 21.166], [7.841, 7.033, 20.227], [10.042, 2.465, 17.114], [8.455, 1.824, 23.015], [4.574, 1.821, 24.479], [4.576, 5.324, 24.48], [1.768, 5.322, 24.535], [11.121, 7.072, 24.114], [8.65, 0.342, 18.594], [11.038, 3.318, 20.813], [4.618, 7.068, 22.524], [6.057, 1.828, 20.577], [11.216, 9.095, 20.649], [9.866, 3.571, 22.532], [8.456, 5.324, 23.017], [7.015, 8.825, 24.536], [5.732, -0.211, 20.524], [8.169, 3.487, 18.598], [2.821, 7.079, 15.506], [9.508, 3.668, 17.877], [2.179, 3.85, 12.159], [9.447, 4.937, 16.994], [10.619, 4.003, 18.929], [5.933, 8.035, 16.418], [7.01, 8.847, 15.493], [7.391, 0.25, 17.693], [6.324, 10.131, 18.631], [6.882, 1.495, 17.059], [6.068, 6.798, 17.38], [10.657, 7.624, 16.382], [5.136, 3.373, 16.404], [1.146, 5.485, 14.573], [10.773, -0.012, 15.777], [4.793, 6.904, 18.248], [9.33, 5.97, 14.55], [10.611, 1.096, 13.371], [1.911, 1.611, 15.172], [7.186, 6.269, 9.924], [6.264, 9.778, 14.652], [0.974, 0.585, 14.431], [7.978, 7.839, 14.957], [6.229, 5.519, 16.629], [2.349, 5.552, 15.498]]}, "run_times": ["melt and quench of 2 cells with the learned potential PET-MAD, 64 runs (169 atoms): 3,320 to 8,867 s each on 4 vCPUs (AMD EPYC).", "r²SCAN relaxation, 127 runs (169 atoms): 142 to 1,340 s each on 16 vCPUs (AMD EPYC, Intel Xeon).", "HSE06 single point, 4 runs (169 atoms): 420 to 1,516 s each on 16 vCPUs (AMD EPYC, Intel Xeon)."]}